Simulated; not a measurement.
{"formula": "Y2Zn12Al5", "space_group": "R-3m", "property": "relaxed structure and formation energy", "method": {"name": "r²SCAN", "program": "dft", "known_error": "On alloys and other crystals with few anions or none in our tests, it missed measured formation enthalpies by 0.05 eV per atom and volumes by 1.5% on average. Its competing phases and elements may have used any of our builds. Put on one zero, their energies agreed within 0.13 meV per atom in nine of ten, but about one magnetic run in fifty ended in another state."}, "notes": ["A learned potential took the relaxation's first steps, and DFT finished it. No distortion of lower symmetry was looked for, except any that an order of spins or orbitals brings, so the crystal may be unstable against one.", "The hull is built from a list of measured and predicted phases of these elements, in the same method. Most of those were relaxed by a learned potential and then loosely by DFT, which in a few left the potential's cell as it was.", "In our tests the cohesive energies of 22 transition metals missed by 0.4 eV per atom on average, and a compound carries its elements' errors in proportion.", "The states at the Fermi level are averaged over about 0.1 eV.", "A label such as Zn1 counts that element's sites, in the structure's order.", "The formation energy is relative to hcp Y (ferromagnetic in r²SCAN, unlike the real metal; the moments lower that metal by about 40 meV per Y atom), hcp Zn and fcc Al.", "Our list of phases has no other structure of this formula, so none was compared."], "values": {"formation_energy_eV_per_atom": -0.223, "energy_above_hull_meV_per_atom": 49, "cohesive_energy_eV_per_atom": 2.53, "band_gap_eV": 0.0, "states_at_fermi_level_per_eV_per_atom": 0.33, "unenhanced_sommerfeld_coefficient_mJ_per_K2_per_mol_of_atoms": 0.78, "density_g_per_cm3": 5.96, "volume_Å3_per_atom": 16.08, "magnetic_order": "none", "dimensions_of_bonding": 3, "is_polar": false, "nearest_neighbours_Å": {"Zn–Zn": 2.54, "Zn–Al": 2.58, "Al–Al": 2.61, "Y–Al": 3.08}, "neighbours": {"Y": "4 Al (1 at 3.08 and 3 at 3.40 Å) and 15 Zn at 3.16 to 3.45 Å", "Zn1": "4 Al (2 at 2.58 and 2 at 2.98 Å), 6 Zn (2 at 2.68, 2 at 2.69 and 2 at 2.76 Å) and 2 Y at 3.16 Å", "Zn2": "6 Zn (2 at 2.54, 2 at 2.69 and 2 at 2.76 Å), 3 Al (2 at 2.64 and 1 at 2.88 Å) and 3 Y (1 at 3.20, 1 at 3.34 and 1 at 3.45 Å) [distorted icosahedron]", "Al1": "4 Al (1 at 2.61 and 3 at 2.74 Å), 9 Zn (3 at 2.88 and 6 at 2.98 Å) and 1 Y at 3.08 Å", "Al2": "8 Zn (4 at 2.58 and 4 at 2.64 Å), 2 Al at 2.74 Å and 2 Y at 3.40 Å [icosahedron]"}, "lowest_mixture_of_other_formulas": [{"formula": "Y2Zn16Al", "space_group": "R3m", "share_of_atoms": 0.667, "formation_energy_eV_per_atom": -0.285, "structure_is_from": "Alexandria"}, {"formula": "YZn2Al2", "space_group": "I4/mmm", "share_of_atoms": 0.175, "formation_energy_eV_per_atom": -0.467, "structure_is_by_analogy": true}, {"formula": "Al", "share_of_atoms": 0.158}], "energy_above_that_mixture_meV_per_atom": 49}, "structure": {"cell": {"a": 8.973, "c": 13.142}, "sites": [["Y", "6c", 0, 0, 0.334], ["Zn", "18f", 0.2989, 0, 0], ["Zn", "18h", 0.1613, 0.8387, 0.4855], ["Al", "6c", 0, 0, 0.0994], ["Al", "9d", 0.5, 0, 0.5]], "relaxed_in": "r²SCAN", "before_relaxation": {"source": "a calculated one from the Alexandria database", "space_group": "R-3m", "cell": {"a": 9.091, "c": 13.291}, "sites": [["Y", "6c", 0, 0, 0.3319], ["Zn", "18f", 0.3031, 0, 0], ["Zn", "18h", 0.161, 0.839, 0.4854], ["Al", "6c", 0, 0, 0.0988], ["Al", "9d", 0.5, 0, 0.5]]}}, "notes_on_the_results": {"notes": ["No lower state came from starting with parallel spins."]}, "run_times": {"relaxation_and_ground_state": ["The learned potential PET-MAD, first guess at the structure, which DFT may not use (19 atoms): 15 s on 4 vCPUs (AMD EPYC).", "r²SCAN single point, 2 runs (19 atoms): 19 s (112 k-points, light settings) and 23 s (32 k-points, spin-polarised) on 4 vCPUs (Intel Xeon).", "r²SCAN single point, 3 runs (19 atoms): from 6 s (112 k-points, spin-polarised, light settings) to 11 s (400 k-points) on 16 vCPUs, summing to 24 s.", "r²SCAN relaxation, 2 runs (19 atoms): 10 s (175 k-points, 6 steps) and 16 s (400 k-points, 5 steps) on 16 vCPUs (AMD EPYC).", "r²SCAN single point with band energies (19 atoms, 175 k-points, bands at 98 k-points): 13 s on 16 vCPUs (AMD EPYC).", "Together these used 21 vCPU-minutes."]}}